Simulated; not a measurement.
{"material": "amorphous C₅₁Si₃₁H₁₈ at 2.512 g/cm³", "nominal_atomic_percent": {"C": 51.0, "H": 18.0, "Si": 31.0}, "how_its_cells_were_made": "Learned potentials (NEPs) cooled 6 melts of about 111 atoms (starting temperature 3700 to 4000 K) at 8.4 to 35 K/ps, at the stated density. Of several coolings of each, the amorphous one of lowest energy was annealed by the learned potential PET-MAD. The amorphous ones were 6 from the NEP fitted to PBEsol. VASP, in r²SCAN+rVV10 without spin, then relaxed each glass's atoms at 0 K. Springs hindered gas molecules from forming while it was hot. The density is an input. So fast a quench leaves far more dangling bonds than a real film has, and the composition may really crystallise or unmix.", "cell": "Number 2 of 6. One cell's values scatter about the glass's.", "atoms_in_the_cell": {"C": 58, "H": 20, "Si": 35}, "structure": {"method": "A learned potential's quench, last relaxed in r²SCAN+rVV10 by our DFT code.", "cubic_cell_side_angstrom": 10.396, "positions_angstrom": {"C": [[7.93, 0.38, 3.82], [8.19, 3.09, 5.55], [5.54, 0.38, 2.71], [7.63, 8.57, 0.96], [9.01, 2.97, 1.78], [0.43, 4.07, 6.15], [7.07, 0.35, 0.16], [6.05, 8.31, 0.8], [1.91, 9.54, 4.47], [9.25, 4.31, 0.98], [5.82, 9.28, 5.17], [7.62, 7.18, 3.64], [1.77, 0.26, 1.72], [4.65, 5.83, 8.96], [1.52, 7.45, 2.07], [3.82, 2.69, 2.83], [6.79, 8.22, 8.63], [4.08, 4.31, 5.84], [9.27, 2.9, 8.25], [8.57, 8.68, 6.23], [6.92, 10.17, 2.79], [1.11, 7.17, 0.67], [8.99, 6.1, 7.71], [9.87, 9.32, 3.45], [7.03, 3.15, 0.22], [4.25, 4.6, 9.85], [3.32, 7.23, 5.39], [5.56, 0.18, 10.18], [0.13, 6.81, 4.81], [1.17, 1.99, 3.97], [6.11, 6.6, 6.36], [10.24, 0.81, 6.37], [4.79, 1.53, 10.29], [5.17, 9.39, 0.63], [2.11, 4.88, 3.59], [6.39, 3.78, 7.88], [3.22, 10.22, 3.99], [9.06, 0.26, 1.52], [7.64, 10.04, 1.43], [6.49, 3.22, 1.64], [7.7, 3.2, 2.6], [0.34, 7.9, 10.22], [8.99, 1.71, 0.9], [7.03, 0.74, 7.37], [7.93, 4.49, 0.06], [7.75, 1.74, 10.36], [7.08, 5.72, 0.6], [9.14, 10.38, 3.03], [3.06, 3.21, 6.16], [5.77, 2.02, 4.98], [9.48, 5.49, 2.07], [5.38, 5.17, 3.65], [1.4, 0.4, 0.44], [8.21, 4.65, 5.15], [0.91, 8.32, 7.27], [4.26, 9.19, 7.54], [9.36, 10.1, 8.93], [4.03, 5.05, 0.94]], "H": [[9.86, 2.9, 2.45], [1.16, 5.88, 8.66], [2.59, 7.2, 2.2], [1.46, 6.2, 0.31], [3.73, 8.71, 8.37], [3.58, 9.91, 7.08], [0.37, 2.2, 3.27], [3.68, 6.09, 0.93], [1.74, 1.23, 10.22], [2.61, 3.26, 7.16], [3.29, 4.22, 9.45], [10.18, 2.93, 8.85], [3.5, 2.2, 6.11], [9.92, 1.83, 0.32], [3.74, 1.39, 10.06], [3.77, 6.48, 8.83], [10.15, 4.2, 0.36], [1.76, 3.52, 1.18], [1.02, 4.26, 7.05], [1.72, 8.75, 7.88]], "Si": [[0.69, 6.07, 3.16], [5.53, 3.18, 9.51], [8.09, 6.87, 1.76], [4.33, 9.32, 2.4], [9.14, 8.02, 4.58], [5.7, 4.95, 1.79], [8.39, 1.3, 8.66], [4.85, 3.47, 4.32], [6.71, 5.89, 4.77], [3.59, 5.67, 4.61], [9.94, 9.61, 7.21], [1.18, 9.15, 2.79], [5.26, 5.15, 7.22], [2.85, 4.07, 2.06], [5.14, 1.93, 1.77], [5.79, 9.88, 8.31], [8.21, 4.43, 8.54], [1.66, 7.91, 5.54], [9.73, 2.59, 6.5], [10.31, 9.76, 0.08], [9.7, 5.5, 5.98], [8.38, 4.75, 3.35], [2.6, 1.31, 3.03], [6.26, 8.53, 3.49], [7.63, 7.37, 7.22], [7.49, 2.13, 4.12], [1.66, 3.54, 4.9], [4.93, 0.37, 4.51], [0.19, 7.01, 8.47], [7.43, 10.02, 5.74], [4.78, 8.03, 6.11], [7.92, 9.2, 9.65], [6.03, 6.91, 9.88], [6.68, 2.44, 6.59], [0.71, 0.49, 4.91]]}}, "density": {"method": "It's an input.", "g_per_cm3": 2.51}, "pressure": {"method": "The static pressure at that density, in r²SCAN+rVV10 by our DFT code.", "known_error": "It was within 1.5 GPa of VASP's in 19 films. It depends on the quench, and isn't a prediction of a deposited film's stress.", "gpa": -1.7}, "thermal_conductivity": {"method": "Calculated by the harmonic theory of Allen and Feldman, in r²SCAN+rVV10 without spin, by our plane-wave PAW DFT code. That relaxed the cell's atoms again at its volume, to 0.003 eV/Å, and found its force constants by perturbation theory, at 500 eV and the k-point (¼, ¼, ¼). They were interpolated to 4×4×4 wavevectors, with the long-ranged forces of the Born charges. A mode's diffusivity sums its couplings to the others by the heat flux, and we gave that sum's delta function a Gaussian's standard deviation of 2 meV, which is four spacings of the lower half of the modes. The modes have Bose–Einstein statistics, and the structure is frozen at every temperature. Anharmonicity, the long free paths of sound waves, any electrons' heat and a film's interfaces are left out.", "known_error": "It failed its check, and can read far too low. For 17 films of silicon nitride, silicon and carbon at room temperature, it gave a median 0.7 of the measured value, and 0.4 to 1.0 for eight in ten. It told them apart no better than one constant does. Hydrogenated silicon came out at a third of the measured value, and a bulk diamond-like carbon at under a tenth. Three carbon films read 0.8 to 1.5 at room temperature, and 0.4 to 0.9 at 100 K.", "cautions": ["Some of these results are doubtful; see the notes after them."], "at_300_k_w_per_m_k": 1.08, "along_x_y_and_z_at_300_k_w_per_m_k": [0.751, 1.25, 1.23], "by_temperature_w_per_m_k": {"100 K": 0.411, "150 K": 0.664, "200 K": 0.851, "250 K": 0.983, "300 K": 1.08, "400 K": 1.2, "500 K": 1.27, "600 K": 1.31}, "notes_on_the_results": {"cautions": ["In this cell, halving or doubling the Gaussian changes the value at 100 K by 20%."]}}, "dielectric_response": {"method": "Perturbation theory in r²SCAN+rVV10 by our DFT code, on a shifted 2×2×2 mesh, with the ions' part from the harmonic modes at Γ. One soft mode can dominate that part in a cell.", "known_error": "These weren't checked against measurements, and defect levels in a quenched cell's gap can inflate them. In 16 cells the electronic constant was a median 7% above that of a method in VASP, and the static one 11%.", "electronic_dielectric_constant": 6.6, "static_dielectric_constant": 9.44, "mean_born_charges_e": {"C": -1.48, "H": -0.07, "Si": 2.5}}, "run_times": ["r²SCAN+rVV10 relaxation, perturbation theory with a field and Allen–Feldman sums in our DFT code (113 atoms): 699 s on 16 vCPUs (AMD EPYC)."]}